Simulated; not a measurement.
{"formula": "Mg3CdTe4", "space_group": "P-43m", "property": "a dopant's or impurity's charge states, levels and formation energy", "of": {"defect": "interstitial B"}, "series": ["Guests between the atoms in Mg3CdTe4 (P-43m)", "B between the atoms in different crystals"], "results": {"r²SCAN+rVV10": {"method": {"name": "r²SCAN+rVV10 supercell at one k-point, searched from several starting structures in PBEsol, with more supplied afterwards, corrected for its size, and set against HSE06's band edges, with the energies of the states that are stable or nearly so from a larger supercell of 96 atoms", "program": "VASP 6.6.1 for the supercells and the alignment of the band edges, and our DFT code for the host's permittivities, gap in HSE06 and competing phases, with our own scripts for the search, the relaxations and the size correction", "known_error": "As it's run here, against 10 measured levels of interstitials (all in Si or Ge), this method was 0.08 eV off on average, or 7% of the gap (18% at worst), where guessing mid-gap is 27% off. Any that it didn't find in the gap (2) count as at its edge. That passed our mark. The tests of the method as it's run here weren't blind: the calculation, and our rules for which values count, were refined after results on those cases had been seen, though nothing was fitted to them. Formation energies were checked only for 8 interstitial 3d metals in Si, and were 0.43 eV (16%) from measured ones on average, and mostly too low.", "formation_energies": "They are VASP's, all lowered by 0.03 eV, which is our DFT code's difference from it on single points at a charge of +1, each with its own elements. That is because VASP's PAW files here are lighter."}, "values": {"host_band_gap_in_HSE06_eV": 2.75, "stable_charges": [3, 1, 0, -1], "further_charges_may_be_stable": true, "transition_levels": [{"charges": "+3/+1", "above_valence_band_eV": 0.93, "below_conduction_band_eV": 1.83}, {"charges": "+1/0", "above_valence_band_eV": 1.66, "below_conduction_band_eV": 1.09}, {"charges": "0/-1", "above_valence_band_eV": 2.21, "below_conduction_band_eV": 0.54}], "formation_energy_with_fermi_level_at_valence_band_top_eV": {"+3": 1.06, "+2": 2.16, "+1": 2.91, "0": 4.57, "-1": 6.78, "-2": 9.53}, "formation_energy_with_fermi_level_in_mid_gap_eV": 4.29, "growth_for_these_energies": {"favours_the_defect": "most", "chemical_potentials_from_elements_at_0_K_eV": {"B": 0.0}, "in_equilibrium_with": ["elemental B"]}, "unpaired_electrons": {"+3": 0, "+1": 0, "0": 1, "-1": 0}, "capture_of_a_carrier": {"charge_before": 3, "captures": "electron", "zero_phonon_line_eV": 1.65, "relaxation_energy_eV": 0.69, "mean_phonon_energy_meV": null, "huang_rhys_factor": null, "classical_barrier_to_nonradiative_capture_eV": null, "emission_peak_if_radiative_eV": 0.96, "emission_width_at_300_K_eV": null}}, "bader_charges": {"method": "Bader's partition of r²SCAN+rVV10's density in our DFT code, on VASP's structures and spins, in units of e. They are usually much smaller than formal charges.", "by_the_cell's_charge": {"+3": {"guest": 0.15, "nearest_neighbours": [{"element": "Te", "count": 4, "mean_charge": -0.89, "in_the_perfect_crystal": -1.36}]}, "+1": {"guest": -0.05, "nearest_neighbours": [{"element": "Cd", "count": 1, "mean_charge": 0.49, "in_the_perfect_crystal": 0.62}, {"element": "Te", "count": 2, "mean_charge": -0.98, "in_the_perfect_crystal": -1.36}]}, "0": {"guest": -0.43, "nearest_neighbours": [{"element": "Mg", "count": 1, "mean_charge": 1.6, "in_the_perfect_crystal": 1.6}, {"element": "Cd", "count": 1, "mean_charge": 0.54, "in_the_perfect_crystal": 0.62}, {"element": "Te", "count": 1, "mean_charge": -0.85, "in_the_perfect_crystal": -1.36}]}, "−1": {"guest": -0.82, "nearest_neighbours": [{"element": "Mg", "count": 2, "mean_charge": 1.61, "in_the_perfect_crystal": 1.6}, {"element": "Cd", "count": 1, "mean_charge": 0.46, "in_the_perfect_crystal": 0.62}, {"element": "Te", "count": 1, "mean_charge": -1.06, "in_the_perfect_crystal": -1.36}]}}}, "second_code": {"method": "Our DFT code repeated the stable states in r²SCAN+rVV10 as single points on VASP's structures and spins, with its own PAW files and its own energies of the elements. It then searched each for a lower electronic state, with the spin free and the atoms held. The structures, the band edges, any change in a larger supercell and any hydrogen-like estimate are taken from the first calculation, so those aren't checked.", "levels_above_valence_band": {"(+3/+1)": {"VASP_eV": 0.93, "dft_eV": 0.93, "difference_as_percent_of_the_gap": 0.2}, "(+1/0)": {"VASP_eV": 1.66, "dft_eV": 1.68, "difference_as_percent_of_the_gap": 0.8}, "(0/−1)": {"VASP_eV": 2.21, "dft_eV": 2.21, "difference_as_percent_of_the_gap": 0.1}}, "formation_energy_from_the_elements_in_mid_gap": {"VASP_eV": 4.32, "dft_eV": 4.29, "difference_as_percent": -0.7}, "search_by_charge": {"+3": "It found no state more than 0.05 eV lower.", "+1": "It found no state more than 0.05 eV lower.", "0": "It found no state more than 0.05 eV lower.", "−1": "It found no state more than 0.05 eV lower."}}, "g0w0": {"method": "Our DFT code ran G₀W₀ from r²SCAN, without spin–orbit coupling, on the host's own cell, with a k-mesh of 3×3×3, and on the defect's closed shells, with the supercell's 48 sites and one k-point. A closed shell's quasiparticle gives the level with the atoms held, and our own code corrects that for the cell's size, taking its charge as a point. VASP's energy of the relaxation that follows is added where an electron leaves, and subtracted where one arrives. A level that takes several electrons at once is the mean of its steps. These levels weren't converged in the cell's size or checked against measurements, and a d or f level can depend strongly on the functional from which G₀W₀ starts.", "host's_gap_eV": 3.29, "levels": {"(+3/+1)": {"r²SCAN+rVV10's_level_as_percent_of_HSE06's_gap": 34, "G₀W₀'s_level_above_its_valence_band_eV": 1.18, "as_percent_of_its_gap": 36, "steps": [{"from_charge": 3, "to_charge": 2, "G₀W₀'s_level_with_the_atoms_held_eV": 2.19, "r²SCAN+rVV10's_relaxation_energy_eV": 0.69, "change_in_a_larger_supercell_eV": -0.02, "doubt": "The guest has a host atom's site at a charge of +3 but not at +2, so this relaxation energy includes that rearrangement."}, {"from_charge": 1, "to_charge": 2, "G₀W₀'s_level_with_the_atoms_held_eV": 0.32, "r²SCAN+rVV10's_relaxation_energy_eV": 0.62, "change_in_a_larger_supercell_eV": -0.07}]}, "(+1/0)": {"r²SCAN+rVV10's_level_as_percent_of_HSE06's_gap": 60, "G₀W₀'s_level_above_its_valence_band_eV": 2.14, "as_percent_of_its_gap": 65, "steps": [{"from_charge": 1, "to_charge": 0, "G₀W₀'s_level_with_the_atoms_held_eV": 2.78, "r²SCAN+rVV10's_relaxation_energy_eV": 0.68, "change_in_a_larger_supercell_eV": 0.03}]}, "(0/−1)": {"r²SCAN+rVV10's_level_as_percent_of_HSE06's_gap": 80, "G₀W₀'s_level_above_its_valence_band_eV": 2.46, "as_percent_of_its_gap": 75, "steps": [{"from_charge": -1, "to_charge": 0, "G₀W₀'s_level_with_the_atoms_held_eV": 1.78, "r²SCAN+rVV10's_relaxation_energy_eV": 0.66, "change_in_a_larger_supercell_eV": 0.02}]}}}}, "HSE06": {"method": {"name": "HSE06 supercell at one k-point, with the atoms relaxed from where r²SCAN+rVV10 left them after a search in PBEsol, and from the structures that were supplied afterwards, and corrected for its size, with r²SCAN+rVV10's changes of energy in a larger supercell of 96 atoms", "program": "Our DFT code, after the semilocal runs in VASP 6.6.1, with our own scripts for the search, the relaxations and the size correction", "known_error": "As it's run here, against 9 measured levels of interstitials (all in Si or Ge), this method was 0.13 eV off on average, or 12% of the gap (28% at worst), where guessing mid-gap is 26% off. Any that it didn't find in the gap (2) count as at its edge. That missed our pass mark, since it lacked over a fifth of the levels. It gave no value for 1 more. The tests of the method as it's run here weren't blind: the calculation, and our rules for which values count, were refined after results on those cases had been seen, though nothing was fitted to them."}, "values": {"host_band_gap_eV": 2.75, "stable_charges": [3, 1, 0, -1], "further_charges_may_be_stable": true, "transition_levels": [{"charges": "+3/+1", "above_valence_band_eV": 0.96, "below_conduction_band_eV": 1.8}, {"charges": "+1/0", "above_valence_band_eV": 1.75, "below_conduction_band_eV": 1.0}, {"charges": "0/-1", "above_valence_band_eV": 2.17, "below_conduction_band_eV": 0.58}]}}, "DD-RSH-CAM": {"method": {"name": "DD-RSH-CAM supercell at one k-point, with the atoms relaxed from where r²SCAN+rVV10 left them after a search in PBEsol, and from the structures that were supplied afterwards, and corrected for its size, with r²SCAN+rVV10's changes of energy in a larger supercell of 96 atoms", "program": "Our DFT code, after the semilocal runs in VASP 6.6.1, with our own scripts for the search, the relaxations and the size correction", "known_error": "As it's run here, against 9 measured levels of interstitials (all in Si or Ge), this method was 0.23 eV off on average, or 20% of the gap (54% at worst), and mostly too high, where guessing mid-gap is 26% off. Any that it didn't find in the gap (2) count as at its edge. That missed our pass mark, since it lacked over a fifth of the levels. It gave no value for 1 more. The tests of the method as it's run here weren't blind: the calculation, and our rules for which values count, were refined after results on those cases had been seen, though nothing was fitted to them."}, "values": {"host_band_gap_eV": 3.36, "stable_charges": [3, 1, 0, -1, -2], "further_charges_may_be_stable": true, "transition_levels": [{"charges": "+3/+1", "above_valence_band_eV": 1.27, "below_conduction_band_eV": 2.09}, {"charges": "+1/0", "above_valence_band_eV": 2.04, "below_conduction_band_eV": 1.32}, {"charges": "0/-1", "above_valence_band_eV": 2.53, "below_conduction_band_eV": 0.82}, {"charges": "-1/-2", "above_valence_band_eV": 3.23, "below_conduction_band_eV": 0.12}]}}}, "agreement": "The functionals r²SCAN+rVV10, HSE06 and DD-RSH-CAM agree that this defect can turn positive (a donor level) or negative (an acceptor level), but not on its charges: in r²SCAN+rVV10 and HSE06 it is stable at a charge of +3, +1, 0 and −1; in DD-RSH-CAM at +3, +1, 0, −1 and −2. A level counts here however deep it is, and needn't dope the crystal. Further charges may be stable in each. Of the levels that can be compared, (0/−1) differs most: r²SCAN+rVV10, HSE06 and DD-RSH-CAM put it 80%, 79% and 75% of the way up their gaps, and differ by 5% of the gap. These results aren't independent: they share the structures that were supplied, the hybrids otherwise start from r²SCAN+rVV10's structures and spins, or from each other's, and try no other charge, and r²SCAN+rVV10 takes HSE06's band edges.", "formation_energy_from_the_elements_in_mid_gap": {"about": "The guest comes from its element at 0 K, and any atom that it replaces returns to its own, so no compound limits their chemical potentials. The Fermi level is in the middle of HSE06's gap, and each method has its own lowest charge there. The elements have r²SCAN's structures and magnetic orders in each method, but for weak moments and moves worth under 0.05 eV, and any change that r²SCAN found in a larger supercell is added in each. Unless it's noted otherwise, the r²SCAN and rev-vdW-DF2 values are VASP's, shifted by our DFT code's difference from it on single points in r²SCAN. The HSE06 value comes from the same code and supercells as its levels, with no dispersion forces. The rev-vdW-DF2 value comes from single points in VASP on r²SCAN's structures and spins, at each charge within 0.5 eV of the lowest in r²SCAN. HSE06's and rev-vdW-DF2's formation energies haven't been checked against measurements.", "r²SCAN+rVV10": {"program": "VASP, shifted towards our DFT code", "charge": 1, "energy_eV": 4.29}, "HSE06": {"program": "our DFT code", "charge": 1, "energy_eV": 4.35, "by_charge_with_fermi_level_at_valence_band_top_eV": {"+3": 1.06, "+1": 2.98, "0": 4.73, "−1": 6.91}}, "rev-vdW-DF2": {"program": "VASP, shifted towards our DFT code", "charge": 1, "energy_eV": 4.11}, "agreement": {"on_the_sign": "they agree", "spread_eV": 0.24, "spread_as_percent_of_the_mean_size": 6}}, "explaining_quantities": {"about": "These are for the first supercell, and the charges that came out stable, except those whose energy is only an estimate. Each functional relaxes from the last one's structure, and stops once it's predicted to gain under 8 meV more (16 in r²SCAN, after its first step), so distances may be a few hundredths of an Å off its own minimum, or still the last one's. One k-point can split bonds that should be equal, by as much as 6% for a soft centre in a narrow gap, and so a splitting of that size doesn't show a real distortion. A guest's move off its site may be false too. Orbitals are Kohn–Sham ones at the supercell's one k-point, which misses the band edges, and count from that functional's own valence-band top with no correction for the cell's charge, so they aren't transition levels. The nearest atoms needn't all be bonded.", "host_band_edges_on_r²SCAN+rVV10's_structure_with_the_mean_potentials_aligned": {"r²SCAN+rVV10": {"valence_band_top_eV": 0.0, "conduction_band_bottom_eV": 2.4}, "HSE06": {"valence_band_top_eV": -0.29, "conduction_band_bottom_eV": 2.46}}, "host_static_permittivity_in_r²SCAN_principal_values": [7.9, 7.9, 7.9], "r²SCAN+rVV10": {"moments_and_shares": "within VASP's atomic spheres", "by_charge": {"+3": {"no_atom_moved_in_this_functional": true, "nearest_atoms_Å": {"Te": [2.32, 2.33, 2.37, 2.37]}, "largest_move_of_a_host_atom_Å": 3.31, "the_cell's_moment_μB": 0, "highest_filled_orbital": {"eV": -0.33, "percent_on_the_guest": 0}, "lowest_empty_orbital": {"eV": 2.15, "percent_on_the_guest": 35}}, "+1": {"nearest_atoms_Å": {"Cd": [2.16], "Te": [2.22, 2.22, 3.99]}, "largest_move_of_a_host_atom_Å": 1.13, "the_cell's_moment_μB": 0, "highest_filled_orbital": {"eV": 0.65, "percent_on_the_guest": 25}, "lowest_empty_orbital": {"eV": 2.11, "percent_on_the_guest": 60}}, "0": {"nearest_atoms_Å": {"Te": [2.13], "Cd": [2.21], "Mg": [2.4, 3.93]}, "largest_move_of_a_host_atom_Å": 1.1, "the_cell's_moment_μB": 1, "moment_on_the_guest_μB": 0.26, "highest_filled_orbital": {"eV": 0.99, "percent_on_the_guest": 32}, "lowest_empty_orbital": {"eV": 2.14, "percent_on_the_guest": 36}}, "-1": {"nearest_atoms_Å": {"Cd": [2.22], "Te": [2.25], "Mg": [2.39, 2.42]}, "largest_move_of_a_host_atom_Å": 1.43, "the_cell's_moment_μB": 0, "highest_filled_orbital": {"eV": 1.3, "percent_on_the_guest": 29}, "lowest_empty_orbital": {"eV": 2.47, "percent_on_the_guest": 55}}}}, "HSE06": {"moments_and_shares": "Hirshfeld's and Voronoi's, in our DFT code", "by_charge": {"+3": {"nearest_atoms_Å": {"Te": [2.31, 2.32, 2.36, 2.36]}, "largest_move_of_a_host_atom_Å": 3.32, "the_cell's_moment_μB": 0, "highest_filled_orbital": {"eV": -0.35, "percent_on_the_guest": 0}, "lowest_empty_orbital": {"eV": 2.7, "percent_on_the_guest": 17}}, "+1": {"nearest_atoms_Å": {"Cd": [2.17], "Te": [2.21, 2.21, 3.99]}, "largest_move_of_a_host_atom_Å": 1.13, "the_cell's_moment_μB": 0, "highest_filled_orbital": {"eV": 0.6, "percent_on_the_guest": 25}, "lowest_empty_orbital": {"eV": 2.61, "percent_on_the_guest": 55}}, "0": {"nearest_atoms_Å": {"Te": [2.12], "Cd": [2.22], "Mg": [2.41, 3.92]}, "largest_move_of_a_host_atom_Å": 1.11, "the_cell's_moment_μB": 1, "moment_on_the_guest_μB": 0.4, "highest_filled_orbital": {"eV": 0.98, "percent_on_the_guest": 31}, "lowest_empty_orbital": {"eV": 2.54, "percent_on_the_guest": 35}}, "-1": {"nearest_atoms_Å": {"Cd": [2.22], "Te": [2.24], "Mg": [2.4, 2.42]}, "largest_move_of_a_host_atom_Å": 1.44, "the_cell's_moment_μB": 0, "highest_filled_orbital": {"eV": 1.28, "percent_on_the_guest": 29}, "lowest_empty_orbital": {"eV": 2.98, "percent_on_the_guest": 50}}}}, "DD-RSH-CAM": {"moments_and_shares": "Hirshfeld's and Voronoi's, in our DFT code", "by_charge": {"+3": {"nearest_atoms_Å": {"Te": [2.3, 2.32, 2.36, 2.36]}, "largest_move_of_a_host_atom_Å": 3.32, "the_cell's_moment_μB": 0, "highest_filled_orbital": {"eV": -0.37, "percent_on_the_guest": 0}, "lowest_empty_orbital": {"eV": 3.2, "percent_on_the_guest": 17}}, "+1": {"nearest_atoms_Å": {"Cd": [2.18], "Te": [2.21, 2.22, 3.99]}, "largest_move_of_a_host_atom_Å": 1.14, "the_cell's_moment_μB": 0, "highest_filled_orbital": {"eV": 0.6, "percent_on_the_guest": 25}, "lowest_empty_orbital": {"eV": 3.21, "percent_on_the_guest": 54}}, "0": {"nearest_atoms_Å": {"Te": [2.12], "Cd": [2.23], "Mg": [2.41, 3.93]}, "largest_move_of_a_host_atom_Å": 1.1, "the_cell's_moment_μB": 1, "moment_on_the_guest_μB": 0.41, "highest_filled_orbital": {"eV": 0.99, "percent_on_the_guest": 30}, "lowest_empty_orbital": {"eV": 3.15, "percent_on_the_guest": 34}}, "-1": {"nearest_atoms_Å": {"Te": [2.23], "Cd": [2.26], "Mg": [2.4, 2.43]}, "largest_move_of_a_host_atom_Å": 1.46, "the_cell's_moment_μB": 0, "highest_filled_orbital": {"eV": 1.4, "percent_on_the_guest": 30}, "lowest_empty_orbital": {"eV": 3.59, "percent_on_the_guest": 48}}, "-2": {"nearest_atoms_Å": {"Cd": [2.23], "Te": [2.26], "Mg": [2.36, 2.4, 2.53]}, "largest_move_of_a_host_atom_Å": 1.84, "the_cell's_moment_μB": 1, "moment_on_the_guest_μB": 0.42, "highest_filled_orbital": {"eV": 1.54, "percent_on_the_guest": 37}, "lowest_empty_orbital": {"eV": 3.54, "percent_on_the_guest": 30}}}}}, "structure": {"host": {"relaxed_in": "r²SCAN+rVV10", "relaxed_by": "our DFT code", "cell": {"a": 6.458}, "sites": [["Mg", "3c", 0, 0.5, 0.5], ["Cd", "1a", 0, 0, 0], ["Te", "4e", 0.2529, 0.2529, 0.2529]], "starting_structure": "an ordered model of a disordered alloy, made by putting other elements into a structure from the Materials Project or the Crystallography Open Database and relaxing it with the learned potential PET-OMat"}, "defect_in_r²SCAN+rVV10": {"supercell_vectors_Å": [[6.458, -6.458, 6.458], [6.458, -6.458, -6.458], [6.458, 12.917, 0.0]], "the_16_nearest_atoms_from_the_guest_by_charge_Å": {"+3": [["Te", 1.32, 1.36, 1.34], ["Te", 1.36, -1.33, -1.34], ["Te", -1.36, 1.37, -1.38], ["Te", -1.36, -1.38, 1.37], ["Mg", -3.36, -0.01, -0.01], ["Cd", -0.17, -3.05, -3.04], ["Mg", 3.12, -0.04, 3.11], ["Mg", 3.14, 3.12, -0.09], ["Mg", 3.14, 0.09, -3.14], ["Cd", -0.09, 3.18, 3.11], ["Mg", 3.13, -3.16, 0.05], ["Mg", -3.14, -0.1, -3.34], ["Mg", -3.2, 0.07, 3.3], ["Mg", -3.18, -3.35, -0.1], ["Mg", -3.2, 3.34, 0.05], ["Cd", 0.12, -3.4, 3.3]], "+1": [["Cd", -2.16, -0.01, 0.05], ["Te", 0.91, -1.38, -1.48], ["Te", 0.95, 1.44, 1.41], ["Te", -3.05, 1.84, -1.79], ["Mg", 2.4, -3.24, 0.08], ["Mg", 2.4, -0.15, 3.29], ["Te", -3.19, -1.77, 1.85], ["Mg", 2.44, 3.31, -0.12], ["Mg", 2.49, 0.07, -3.33], ["Mg", -1.06, -2.98, -3.04], ["Mg", -0.92, 3.05, 3.05], ["Mg", -0.94, 3.12, -3.13], ["Mg", -1.15, -3.13, 3.19], ["Te", 3.99, 1.65, -1.67], ["Te", 4.01, -1.69, 1.67], ["Te", 0.48, -4.65, 1.52]], "0": [["Te", 0.54, 0.53, 1.99], ["Cd", -1.43, -1.46, -0.82], ["Mg", 1.62, 1.63, -0.69], ["Mg", -1.72, 1.87, 3.0], ["Mg", 1.87, -1.74, 3.0], ["Te", 0.04, 3.3, -2.24], ["Te", 3.3, 0.06, -2.24], ["Te", -3.29, 0.09, -2.3], ["Te", 0.1, -3.3, -2.31], ["Te", -3.06, -3.07, 0.99], ["Mg", -1.6, 1.68, -3.8], ["Mg", 1.68, -1.59, -3.81], ["Te", 3.22, -3.16, 1.07], ["Te", -3.14, 3.24, 1.07], ["Te", 3.25, 3.25, 1.01], ["Mg", -4.77, 1.6, -0.52]], "-1": [["Cd", -0.14, -1.15, -1.89], ["Te", 2.13, 0.65, 0.32], ["Mg", -2.08, -0.71, 0.95], ["Mg", -0.13, 1.64, 1.78], ["Te", -1.56, -3.21, -0.13], ["Te", -1.57, 3.31, -0.05], ["Te", -1.81, 0.32, 3.53], ["Mg", 3.37, -1.4, 1.75], ["Te", -1.82, 0.36, -3.61], ["Mg", -3.27, 1.89, -1.78], ["Mg", 3.45, 1.85, -1.8], ["Te", 1.54, -2.94, 3.13], ["Te", -4.6, 0.23, -0.02], ["Te", 1.63, -2.9, -3.3], ["Te", 1.64, 3.39, 3.21], ["Mg", -0.06, -4.69, 1.59]]}}}, "notes": {"on all the methods": ["Charges from +3 to −2 were calculated, in a supercell of 48 atoms whose images lie 11.2 Å apart. There, at one mean-value k-point, away from Γ, VASP relaxed 243 defect structures with PBEsol, and then, with r²SCAN+rVV10, the best at each charge that the defect held. A relaxation stops, often at its first step in the second functional, once it is predicted to gain under 4 meV more in the first or 8 meV in the second (16 after its first step), and that gain is counted. One that runs out of steps may have up to 50 meV left. The size correction (after Kumagai and Oba) uses a static permittivity of 7.9. Of the structures in PBEsol, 144 began from random places, at charges of +3, +2, +1, 0, −1 and −2. An earlier best structure at each such charge was also relaxed further in PBEsol, towards a tolerance of 0.2 meV. Where PBEsol left other forms near the best there, the lowest few were relaxed in r²SCAN+rVV10 too. Last, eleven in PBEsol began from the best structure of a nearby charge. That stage, with its finds carried to nearby charges, lowered the first supercell's own state by 0.19 eV at +2, 0.05 eV at −1 and 0.09 eV at −2. Since the first supercell's size can decide between close structures, six more of them, at charges of +3 and 0, were relaxed in r²SCAN+rVV10 in a larger one too. So were three that came of relaxing a winner's structure at a nearby charge in the first supercell, at charges of +1, −1 and −2. For the charge 0 such a structure lies 0.13 eV (5% of HSE06's gap) below the earlier choice there, and 0.09 eV below it in the first supercell. It takes that one's place in both cells. Unless it was supplied later, a structure that was replaced didn't go on to the hybrids, in which it could be the lower. After all that, one more structure was supplied, since other runs of ours suggested a lower state or a further stable charge. At +3 there was one that we had reached by relaxations, at this charge or others, from a structure that our searches by DFT had found for another guest in this crystal. That one was relaxed in r²SCAN+rVV10 in the first supercell and, if it was sound there, in the larger one, which decides. That lowered r²SCAN+rVV10's own state by 0.21 eV at +3. Each form that we had reached so was also tried in PBEsol at any nearby charge where it seemed promising, and only the best were supplied.", "But for what was supplied, only its likeliest places and some random ones were calculated, so a lower one may have been missed.", "A guest that takes a host atom's site, and leaves that atom between the others, can count as this defect too, but the search often misses such forms. The values aren't compared with those of the two as separate defects, which may cost less.", "At a charge of +3 it has in effect taken one Mg's site in the first supercell, so the atom without a site is the host's.", "Only the nearest neighbours are listed, so longer bonds may be left out.", "Every value leaves out spin–orbit coupling, which in r²SCAN+rVV10 narrows the host's gap by 0.26 eV (11%).", "The host was relaxed with its symmetry kept. On a coarser k-mesh that both codes took, VASP's gap with the supercell's PAW files differs from our DFT code's in HSE06 by −0.081 eV (−3.0%), and in DD-RSH-CAM by −0.085 eV (−2.5%). The conduction-band bottom is set by our DFT code's gap, so depths below it from VASP's cells would change by as much against VASP's own.", "DD-RSH-CAM's share of exact exchange comes from the electronic permittivity in r²SCAN, and wasn't made self-consistent. Fitted to the screening in the random-phase approximation on r²SCAN's bands, its inverse range is 1.11 Å⁻¹.", "The search can still miss a lower structure. In 91 settled defects of a random sample, twelve further random starting structures at each charge that they held lowered the least energy at some Fermi level by over 0.1 eV in 11, in r²SCAN's first supercell. The median of those falls was 0.4 eV (17% of the gap), and the largest 1.9 eV. Counting unstable charges too, 27 of 424 states fell by over 0.1 eV. This record's search had one more round than was tested there, and how often that still misses a structure wasn't measured.", "At a charge of +2, −1 and −2, the search's last stage replaced its earlier state, for a gain of under 0.5 eV. That earlier state could still be the lower in a larger supercell or a hybrid.", "To scale any error here, 0.1 eV is 3.6% of this crystal's gap in HSE06. The tests and other runs of ours that the methods' notes cite mostly used earlier builds of the programs."], "on r²SCAN+rVV10": ["Aligned by the mean electrostatic potential, HSE06's valence-band top lies 0.29 eV below r²SCAN+rVV10's, and its conduction-band bottom 0.06 eV above r²SCAN+rVV10's, whose gap is 2.40 eV with the supercell's settings. Unless it is said below, a deep level stays put while those edges move, so its depth changes by that edge's shift.", "With r²SCAN+rVV10, VASP also relaxed the states that are stable or nearly so in a larger supercell, of 96 atoms whose images lie 15.8 Å apart, and corrected them likewise. That changed their energies by +0.05 eV at +3, +0.03 eV at +2, −0.04 eV at +1, −0.01 eV at 0, +0.01 eV at −1 and −0.03 eV at −2. The results include those changes, while the structures and the relaxation that follows a capture are the first cell's. Any other charge takes the change of the nearest one that was repeated, or of that one's earlier structure where the larger cell chose another. Counting from the valence-band top, and with the structures that the larger cell chose, the first cell alone gave (+3/+1) at 0.97 eV; (+1/0) at 1.63 eV; (0/−1) at 2.19 eV.", "The level (+3/+1) takes more than one electron at once (negative U), and there the charge +2 lies 0.18 eV higher.", "At a charge of +3, it has 4 Te at 2.32 to 2.37 Å, and one Mg atom has moved 3.3 Å away from it. At a charge of +1, it has 1 Cd at 2.16 Å and 2 Te at 2.22 Å, and one Cd atom has moved 1.1 Å away from it. At a charge of 0, with one unpaired electron and 51% of the atoms' spin on one B, it has 1 Te at 2.13 Å, 1 Cd at 2.21 Å and 1 Mg at 2.40 Å, and one Te atom has moved 1.1 Å away from it. At a charge of −1, it has 1 Cd at 2.22 Å, 1 Te at 2.25 Å and 2 Mg at 2.39 to 2.42 Å, and one Mg atom has moved 1.4 Å towards it.", "At a charge of +3 the defect can capture an electron from the conduction-band bottom, which frees 1.65 eV. The atoms then rearrange, by 24.1 amu^½ Å in mass-weighted distance, and give 0.69 eV to phonons, so the emission peaks at 0.96 eV. Of that relaxation, 0.09 eV is the correction for the cell's size, mostly for the ions' polarisation beyond it. The motion and its forces are only those within the cell. An atom moves by 1.5 Å or more, even to the nearest copy of the final structure. Any error in HSE06's gap passes into these energies. So this capture's relaxation may include a step from one well to another, which one pair of parabolas doesn't describe, and no phonon energy, Huang–Rhys factor, barrier or width is given. This capture is at the level (+3/+2), 1.10 eV above the valence-band top and 1.65 eV below the conduction-band bottom. That isn't among the levels above, since the state at a charge of +2 misses being stable by 0.18 eV where it comes nearest. In that state, with one unpaired electron and 78% of the atoms' spin on one B, it has 3 Te at 2.28 to 2.33 Å. In our tests of an earlier version of this method in GaN, emission peaks were 0.15 to 0.9 eV too low, or 4 to 26% of its gap. The guest has a host atom's site at a charge of +3 but not at +2, so the zero-phonon line and any relaxation energy include that rearrangement, which a capture may not bring about.", "The study stops at a charge of −2, though the defect may have room for more electrons. So a level may be missing, and the formation energy too high where the Fermi level is high. Runs beyond it were made, but some didn't settle or moved atoms too far out for this cell.", "The size correction reaches 1.7 eV in the first supercell, so the energy at a charge of +3 is less sure. HSE06 often makes so wide a gap too narrow, by a few tenths of an eV or, in the widest, by over 2 eV, so levels may lie further from one edge or both than is given, and one just inside the true gap may be missed. The edges' error also passes into the formation energies of charged states, and of those with a shallow or localised carrier.", "The chemical potentials rest on energies at 0 K in r²SCAN+rVV10, by our DFT code, of the elements, the host and any competing phases, each relaxed within its symmetry and searched for lower magnetic states in small cells. Those phases were picked from lists of known and predicted crystals by earlier calculations and learned potentials' estimates, so one may have been missed. Unmeasured cells that seem to be only the host with a little of the guest weren't counted."], "on HSE06": ["Our DFT code then relaxed the perfect cell and eight of the defect's structures in HSE06, on the same lattice but without dispersion forces. The perfect cell's atoms hardly moved. The valence-band top and the gap of 2.75 eV are HSE06's by our DFT code for the crystal's own cell, whose atoms were relaxed likewise, but on a k-mesh and with its symmetry kept. That hardly changed the gap.", "At each structure's end our DFT code searched for a lower electronic state, with the net spin free. The atoms were held in that search, so it can miss a state that is lower only once they have moved. For the states that count it found none more than 0.03 eV lower.", "Last, this hybrid relaxed the defect straight from each supplied structure. At +3 that gave the state that counts, whose gain on relaxing is from there.", "With r²SCAN+rVV10, VASP also relaxed the states that are stable or nearly so in a larger supercell, of 96 atoms whose images lie 15.8 Å apart, and corrected them likewise. That changed their energies by +0.05 eV at +3, +0.03 eV at +2, −0.04 eV at +1, −0.01 eV at 0, +0.01 eV at −1 and −0.03 eV at −2. HSE06 wasn't run in that cell, and its energies at those charges are given the same changes. Any other charge takes the change of the nearest one that was repeated, or of that one's earlier structure where the larger cell chose another.", "As the Fermi level rises through the gap, the defect's charge goes from +3 to +1, then 0, then −1. (+3/+1) lies 0.96 eV above the valence-band top and 1.80 eV below the conduction-band bottom. It takes more than one electron at once (negative U), and there the charge +2 lies 0.26 eV higher. (+1/0) lies 1.75 eV above the valence-band top and 1.00 eV below the conduction-band bottom. (0/−1) lies 2.17 eV above the valence-band top and 0.58 eV below the conduction-band bottom.", "Counting from the valence-band top, the study from r²SCAN+rVV10's energies, in the same gap, has (+3/+1) at 0.93 eV; (+1/0) at 1.66 eV; (0/−1) at 2.21 eV.", "At a charge of +3, it has 4 Te at 2.31 to 2.36 Å, and one Mg atom has moved 3.3 Å away from it. At a charge of +1, it has 1 Cd at 2.17 Å and 2 Te at 2.21 Å, and one Cd atom has moved 1.1 Å away from it. At a charge of 0, with one unpaired electron and 61% of the atoms' spin on one B and one Te, it has 1 Te at 2.12 Å, 1 Cd at 2.22 Å and 1 Mg at 2.41 Å, and one Te atom has moved 1.1 Å away from it. At a charge of −1, it has 1 Cd at 2.22 Å, 1 Te at 2.24 Å and 2 Mg at 2.40 to 2.42 Å, and one Mg atom has moved 1.4 Å towards it.", "The defect's own relaxation in HSE06 gained 0.01 eV at +3, 0.02 eV at +2, 0.01 eV at +1, 0.01 eV at 0, 0.02 eV at −1 and 0.01 eV at −2.", "The following capture's numbers are only for information, and aren't settled, since one of its two states isn't counted as stable. At a charge of +3 the defect can capture an electron from the conduction-band bottom, which frees 1.54 eV. The atoms then rearrange, by 24.3 amu^½ Å in mass-weighted distance, and give 0.69 eV to phonons, so the emission peaks at 0.85 eV. Of that relaxation, 0.10 eV is the correction for the cell's size, mostly for the ions' polarisation beyond it. The motion and its forces are only those within the cell. An atom moves by 1.5 Å or more, even to the nearest copy of the final structure. Any error in HSE06's gap passes into these energies. So this capture's relaxation may include a step from one well to another, which one pair of parabolas doesn't describe, and no phonon energy, Huang–Rhys factor, barrier or width is given. This capture is at the level (+3/+2), 1.22 eV above the valence-band top and 1.54 eV below the conduction-band bottom. That isn't among the levels above, since the state at a charge of +2 misses being stable by 0.26 eV where it comes nearest. In that state, with one unpaired electron and 51% of the atoms' spin on one B, it has 3 Te at 2.27 to 2.32 Å. The guest has a host atom's site at a charge of +3 but not at +2, so the zero-phonon line and any relaxation energy include that rearrangement, which a capture may not bring about.", "The study stops at a charge of −2, though the defect may have room for more electrons. So a level may be missing where the Fermi level is high. Runs beyond it were made, but some didn't settle or moved atoms too far out for this cell.", "HSE06 often makes so wide a gap too narrow, by a few tenths of an eV or, in the widest, by over 2 eV, so levels may lie further from one edge or both than is given, and one just inside the true gap may be missed."], "on DD-RSH-CAM": ["Our DFT code then relaxed the perfect cell and eight of the defect's structures in DD-RSH-CAM, on the same lattice but without dispersion forces. The perfect cell's atoms moved by up to 0.01 Å, which gained 0.00 eV, and the defect's structures were given the same moves beforehand. The valence-band top and the gap of 3.36 eV are DD-RSH-CAM's by our DFT code for the crystal's own cell, whose atoms were relaxed likewise, but on a k-mesh and with its symmetry kept. That narrowed the gap by 0.01 eV. DD-RSH-CAM's share of exact exchange falls from 100% at short range to 18% at long range, which is the inverse of the crystal's electronic permittivity, and is half way between at 0.4 Å.", "At each structure's end our DFT code searched for a lower electronic state, with the net spin free. The atoms were held in that search, so it can miss a state that is lower only once they have moved. For the states that count it found none more than 0.03 eV lower.", "Last, this hybrid relaxed the defect straight from each supplied structure. At +3 that gave the state that counts, whose gain on relaxing is from there.", "With r²SCAN+rVV10, VASP also relaxed the states that are stable or nearly so in a larger supercell, of 96 atoms whose images lie 15.8 Å apart, and corrected them likewise. That changed their energies by +0.05 eV at +3, +0.03 eV at +2, −0.04 eV at +1, −0.01 eV at 0, +0.01 eV at −1 and −0.03 eV at −2. DD-RSH-CAM wasn't run in that cell, and its energies at those charges are given the same changes. Any other charge takes the change of the nearest one that was repeated, or of that one's earlier structure where the larger cell chose another.", "As the Fermi level rises through the gap, the defect's charge goes from +3 to +1, then 0, then −1, then −2. (+3/+1) lies 1.27 eV above the valence-band top and 2.09 eV below the conduction-band bottom. It takes more than one electron at once (negative U), and there the charge +2 lies 0.22 eV higher. (+1/0) lies 2.04 eV above the valence-band top and 1.32 eV below the conduction-band bottom. (0/−1) lies 2.53 eV above the valence-band top and 0.82 eV below the conduction-band bottom. (−1/−2) lies 3.23 eV above the valence-band top and 0.12 eV below the conduction-band bottom.", "Counting from the valence-band top, the study from r²SCAN+rVV10's energies, in HSE06's gap of 2.8 eV, has (+3/+1) at 0.93 eV; (+1/0) at 1.66 eV; (0/−1) at 2.21 eV. That puts (+3/+1) 1.83 eV, (+1/0) 1.09 eV and (0/−1) 0.55 eV below HSE06's conduction-band bottom.", "At a charge of +3, it has 4 Te at 2.30 to 2.36 Å, and one Mg atom has moved 3.3 Å away from it. At a charge of +1, it has 1 Cd at 2.18 Å and 2 Te at 2.22 Å, and one Cd atom has moved 1.1 Å away from it. At a charge of 0, with one unpaired electron and 62% of the atoms' spin on one B and one Te, it has 1 Te at 2.12 Å, 1 Cd at 2.23 Å and 1 Mg at 2.41 Å, and one Te atom has moved 1.1 Å away from it. At a charge of −1, it has 1 Te at 2.23 Å, 1 Cd at 2.26 Å and 2 Mg at 2.40 to 2.43 Å, and one Mg atom has moved 1.5 Å towards it. At a charge of −2, with one unpaired electron and 41% of the atoms' spin on one B, it has 1 Cd at 2.23 Å, 1 Te at 2.26 Å and 3 Mg at 2.36 to 2.53 Å, and one Mg atom has moved 1.8 Å towards it.", "The defect's own relaxation in DD-RSH-CAM gained 0.01 eV at +3, 0.01 eV at +2, 0.01 eV at +1, 0.02 eV at 0, 0.03 eV at −1 and 0.02 eV at −2.", "The following capture's numbers are only for information, and aren't settled, since one of its two states isn't counted as stable. At a charge of +3 the defect can capture an electron from the conduction-band bottom, which frees 1.87 eV. The atoms then rearrange, by 24.2 amu^½ Å in mass-weighted distance, and give 0.69 eV to phonons, so the emission peaks at 1.18 eV. Of that relaxation, 0.09 eV is the correction for the cell's size, mostly for the ions' polarisation beyond it. The motion and its forces are only those within the cell. An atom moves by 1.5 Å or more, even to the nearest copy of the final structure. Any error in DD-RSH-CAM's gap passes into these energies. So this capture's relaxation may include a step from one well to another, which one pair of parabolas doesn't describe, and no phonon energy, Huang–Rhys factor, barrier or width is given. This capture is at the level (+3/+2), 1.49 eV above the valence-band top and 1.87 eV below the conduction-band bottom. That isn't among the levels above, since the state at a charge of +2 misses being stable by 0.22 eV where it comes nearest. In that state, with one unpaired electron and 51% of the atoms' spin on one B, it has 3 Te at 2.27 to 2.32 Å. The guest has a host atom's site at a charge of +3 but not at +2, so the zero-phonon line and any relaxation energy include that rearrangement, which a capture may not bring about.", "That near the conduction-band bottom, and at so high a charge, (−1/−2) may not lie in the gap at all, given the error of the correction for the cell's size. The study stops at a charge of −2, though the defect may have room for more electrons. So a level may be missing where the Fermi level is high. Runs beyond it were made, but some didn't settle or moved atoms too far out for this cell."]}, "run_times": ["HSE06 single point, with a search for lower states, in our DFT code (48 atoms): 553 s on 8 vCPUs (Intel Xeon).", "HSE06 relaxation, with a search for lower states, in our DFT code, 8 runs (48 to 49 atoms): 159 to 915 s each on 8 vCPUs (Intel Xeon).", "HSE06 band edges of the host in our DFT code (8 atoms): 6 s on 16 vCPUs (AMD EPYC).", "HSE06 relaxation of the host's own cell in our DFT code (8 atoms): 12 s on 8 vCPUs (Intel Xeon).", "HSE06 band edges of the host in our DFT code (8 atoms): 13 s on 8 vCPUs (Intel Xeon).", "DD-RSH-CAM single point, with a search for lower states, in our DFT code (48 atoms): 764 s on 8 vCPUs (Intel Xeon).", "DD-RSH-CAM relaxation, with a search for lower states, in our DFT code, 8 runs (48 to 49 atoms): 449 to 2,317 s each on 8 vCPUs (Intel Xeon).", "DD-RSH-CAM band edges of the host in our DFT code (8 atoms): 9 s on 16 vCPUs (AMD EPYC).", "DD-RSH-CAM relaxation of the host's own cell in our DFT code (8 atoms): 51 s on 8 vCPUs (Intel Xeon).", "DD-RSH-CAM band edges of the host in our DFT code (8 atoms): 52 s on 8 vCPUs (Intel Xeon).", "HSE06 relaxation, with a search for lower states, in our DFT code, 2 runs (49 atoms): 14 to 23 s each on one H100.", "HSE06 single point, with a search for lower states, in our DFT code (49 atoms): 20 s on one H100.", "DD-RSH-CAM relaxation, with a search for lower states, in our DFT code, 2 runs (49 atoms): 19 to 23 s each on one H100.", "DD-RSH-CAM single point, with a search for lower states, in our DFT code (49 atoms): 18 s on one H100.", "HSE06 single point of a reference in our DFT code (12 atoms): 18 s on 8 vCPUs (AMD EPYC).", "r²SCAN+rVV10 single point, with a search for lower states, in our DFT code, 5 runs (48 to 49 atoms): 81 to 307 s each on 8 vCPUs (AMD EPYC 9755, Intel Xeon).", "r²SCAN+rVV10 single point of a reference in our DFT code (12 atoms): 4 s on 8 vCPUs (AMD EPYC).", "G₀W₀ of the host in our DFT code (8 atoms): 9 s on 16 vCPUs (AMD EPYC).", "G₀W₀ of a doped supercell in our DFT code, 3 runs (49 atoms): 91 to 460 s each on 16 vCPUs (AMD EPYC, AMD EPYC 9755)."]}